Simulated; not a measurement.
{"formula": "LiCdMoF6", "space_group": "P-31c", "property": "effective masses", "method": {"name": "r²SCAN+U without spin–orbit coupling or phonons, as the bare bands' conductivity masses, averaged over each edge's carriers at 300 K", "program": "The DFT code and BoltzTraP2 26.3.1"}, "notes": ["A carrier's mass is the harmonic mean over directions.", "The distance to the next band is the least at one k-point, among the states within 0.1 eV of the edge.", "A density-of-states mass is that of one band with both spins which would hold as many carriers.", "The moments are held in their order, which a real crystal may have lost at 300 K. Another order, even of nearly the same energy, can halve or double a heavy mass.", "These masses can depend strongly on the U, and with the same U two codes differed by a quarter in one of our tests. Real carriers in such a crystal may hop as small polarons, which are left out.", "The remaining notes are on the crystal's structure and ground state.", "The gap in r²SCAN+U may be too narrow, but a U on Mo or W can also open a gap in a crystal that is really a metal.", "r²SCAN+U can choose the wrong magnetic order, or give one to a crystal that really has none."], "caution": "Some of these results are doubtful; see the notes after them.", "values": {"electron_mass_mₑ": 0.61, "electron_masses_by_direction_mₑ": {"in the ab plane": 0.61, "along c": 0.6}, "electron_density_of_states_mass_mₑ": 0.38, "effective_density_of_conduction_states_at_300_K_per_cm3": 5.8e+18, "conduction_bottom_at": "Γ", "distance_to_the_next_conduction_band_of_its_spin_eV": 1.23, "distance_to_the_conduction_bottom_of_the_other_spin_eV": 0.24, "hole_mass_mₑ": 9.4, "hole_masses_by_direction_mₑ": {"in the ab plane": 8.3, "along c": 12}, "hole_density_of_states_mass_mₑ": 7.9, "effective_density_of_valence_states_at_300_K_per_cm3": 5.6e+20, "valence_top_at": "Γ", "distance_to_the_next_valence_band_of_its_spin_eV": 0.0, "distance_to_the_valence_top_of_the_other_spin_eV": 2.76}, "structure": {"cell": {"a": 5.286, "c": 9.533}, "sites": [["Li", "2c", "1/3", "2/3", 0.25], ["Cd", "2b", 0, 0, 0], ["Mo", "2d", "2/3", "1/3", 0.25], ["F", "12i", 0.0063, 0.3492, 0.1356]], "relaxed_in": "r²SCAN+U (U = 2.7 eV on Mo)", "starting_structure": "a calculated one from the Alexandria database"}, "ground_state": {"method": "r²SCAN+U", "program": "dft", "energy_above_hull_meV_per_atom": 3, "magnetic_order": "ferromagnetic", "kind_of_order_is_decided_in_this_method": false}, "notes_on_the_results": {"notes": ["Two bands of one spin meet at the valence top, to within 5 meV.", "The remaining notes are on the crystal's structure and ground state.", "The magnetic order is undecided, since the lowest states are too close to rank with confidence.", "The gap depends on the order: in r²SCAN+U and on the same k-points, another state, with opposed spins and no net moment, has a gap that is 0.19 eV wider."], "on_the_method": {"known_error": "We have no test on magnets or on bands as narrow as its holes', whose masses depend strongly on the functional and the U, and whose real carriers often hop as small polarons."}}, "run_times": {"this_property": ["r²SCAN+U single point with band energies, 5 runs (18 atoms, 192 k-points, spin-polarised): from 14 s (bands at 61 k-points) to 31 s (bands at 320 k-points) on 16 vCPUs, summing to 1.9 min.", "BoltzTraP2, band interpolation and Boltzmann transport (18 atoms, 8 bands, 103 irreducible k-points): 7 s on 4 vCPUs (AMD EPYC).", "Together these used 31 vCPU-minutes."]}}